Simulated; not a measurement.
{"formula": "KMnF3", "space_group": "Pm-3m", "property": "phonon spectrum", "method": {"name": "harmonic phonons by finite displacements in r²SCAN+U", "program": "Our DFT code for the forces and phonopy 4.13 for the interpolation, with our own scripts for the force constants and sums", "known_error": "In our tests of r²SCAN, 11 of 136 crystals with a measured structure had an imaginary mode, and in 7 crystals whose lowest mode was at 20i to 73i cm⁻¹, VASP's lay within 9 cm⁻¹ of it."}, "notes": ["The force constants are from frozen waves at 10 distinct wavevectors, on a superlattice that is at least 16 Å across.", "The LO–TO splitting is from Born charges and ε∞ found by perturbation theory in our DFT code with PBEsol+U, on the crystal as relaxed in PBEsol+U, with a U of 3.9 eV on Mn, so the longitudinal modes and the highest frequency are less sure than the rest.", "The optical frequencies at Γ are without the shift of the longitudinal modes.", "The zone's boundary is listed only where a wave doubles the cell.", "The dispersion's lines are in the reciprocal axes of the conventional cell, and run from Γ up to the wave that doubles the primitive cell. A point with * is interpolated, which is least sure for the lowest branches, and can make a real mode imaginary. At ζ = 0 the longitudinal modes have their shift for that direction.", "A negative frequency is an imaginary one.", "The remaining notes are on the crystal's structure and ground state.", "In our tests on five chlorides and bromides, the gap in r²SCAN with a U was up to 1.5 eV too narrow. We have tested no fluoride, whose gap may be several eV too narrow.", "r²SCAN+U can choose the wrong magnetic order, or give one to a crystal that really has none."], "caution": "Some of these results are doubtful; see the notes after them.", "values": {"has_imaginary_modes": true, "most_imaginary_frequency_cm-1": -56, "most_imaginary_at": "R", "highest_frequency_cm-1": 516, "optical_frequencies_at_gamma_cm-1": [92, 92, 92, 114, 114, 114, 181, 181, 181, 418, 418, 418], "highest_longitudinal_frequency_at_gamma_cm-1": 500, "frequencies_at_zone_boundary_cm-1": {"R": [-56, -56, -56, 97, 97, 97, 214, 214, 214, 259, 259, 259, 328, 328, 516], "M": [-52, 82, 87, 87, 125, 138, 138, 146, 146, 229, 279, 279, 328, 414, 487], "X": [74, 74, 83, 83, 126, 136, 137, 137, 162, 162, 170, 310, 416, 416, 447]}, "dispersion_cm-1": {"(ζ, 0, 0)": {"ζ = 0": [0, 0, 0, 92, 92, 114, 114, 114, 132, 181, 181, 241, 418, 418, 500], "ζ = 1/8*": [26, 26, 58, 91, 91, 116, 116, 116, 140, 179, 179, 247, 418, 418, 495], "ζ = 1/4": [49, 49, 90, 90, 100, 120, 122, 122, 159, 174, 174, 265, 417, 417, 480], "ζ = 3/8*": [66, 66, 87, 87, 124, 126, 132, 132, 166, 166, 169, 293, 416, 416, 459], "ζ = 1/2": [74, 74, 83, 83, 126, 136, 137, 137, 162, 162, 170, 310, 416, 416, 447]}, "(ζ, ζ, 0)": {"ζ = 0": [0, 0, 0, 92, 92, 114, 114, 114, 132, 181, 181, 241, 418, 418, 500], "ζ = 1/8*": [37, 47, 73, 91, 95, 110, 118, 126, 133, 177, 192, 248, 408, 417, 498], "ζ = 1/4": [70, 70, 85, 91, 101, 114, 127, 138, 167, 169, 224, 263, 380, 416, 494], "ζ = 3/8*": [9, 82, 86, 94, 107, 135, 136, 144, 152, 212, 261, 275, 347, 414, 489], "ζ = 1/2": [-52, 82, 87, 87, 125, 138, 138, 146, 146, 229, 279, 279, 328, 414, 487]}, "(ζ, ζ, ζ)": {"ζ = 0": [0, 0, 0, 92, 92, 114, 114, 114, 132, 181, 181, 241, 418, 418, 500], "ζ = 1/8*": [52, 52, 87, 94, 94, 103, 127, 127, 127, 190, 190, 249, 407, 407, 502], "ζ = 1/4": [71, 73, 73, 88, 88, 98, 164, 164, 168, 216, 216, 259, 379, 379, 508], "ζ = 3/8*": [-26, 20, 20, 93, 94, 94, 201, 201, 204, 243, 243, 259, 346, 346, 514], "ζ = 1/2": [-56, -56, -56, 97, 97, 97, 214, 214, 214, 259, 259, 259, 328, 328, 516]}}, "density_of_states": {"bin_width_cm-1": 40, "percent_of_modes": [1, 9, 27, 12, 13, 7, 7, 2, 3, 5, 5, 1, 6], "percent_imaginary": 1.9}, "mean_frequency_cm-1": null, "zero_point_energy_meV_per_atom": null, "vibrational_entropy_J_per_K_mol_atoms": null, "isochoric_heat_capacity_J_per_K_mol_atoms": null}, "structure": {"cell": {"a": 4.197}, "sites": [["K", "1a", 0, 0, 0], ["Mn", "1b", 0.5, 0.5, 0.5], ["F", "3c", 0, 0.5, 0.5]], "relaxed_in": "r²SCAN+U (U = 1.7 eV on Mn)", "starting_structure": "a measured one from the Crystallography Open Database"}, "ground_state": {"method": "r²SCAN+U", "program": "our DFT code", "energy_above_hull_meV_per_atom": 0, "magnetic_order": "antiferromagnetic"}, "notes_on_the_results": {"notes": ["There are imaginary modes at 3 of the 10 wavevectors that were calculated. The lowest calculated mode is 56i cm⁻¹ at R. It has 100% of its kinetic energy on F. F moves furthest. So the crystal would distort at 0 K, unless zero-point motion prevents it. Heat can make such a structure stable, which harmonic phonons can't show.", "The sums over the modes don't count as values, since they need every mode to be real. With every imaginary mode, which is 1.9% of all, taken as a real one of the same size, the sums over the zone give a mean frequency of 196 cm⁻¹, a zero-point energy of 36.4 meV per atom, and at 298 K an entropy of 33.3 and a heat capacity of 22.6 J/(K·mol of atoms). The lowest gap in the spectrum runs from 310 to 328 cm⁻¹.", "The forces are those of its calculated antiferromagnetic order at 0 K."]}, "run_times": {"this_property": ["Our DFT code, r²SCAN+U single point, 6 runs (10 atoms, 4×4×4 k-mesh, spin-polarised): 7 to 20 s each on 4 vCPUs (AMD EPYC), summing to 80 s.", "Our DFT code, r²SCAN+U single point, 19 runs (spin-polarised): from 9 s (20 atoms, 32 k-points) to 20 s (40 atoms, 16 k-points) on 16 vCPUs (AMD EPYC), summing to 5.1 min.", "Our DFT code, PBEsol+U single point, 2 runs (10 atoms, spin-polarised): 6 s (4×4×4 k-mesh) and 6 s (7×7×7 k-mesh) on 4 vCPUs (AMD EPYC).", "Our DFT code, PBEsol+U relaxation (10 atoms, 4×4×4 k-mesh, spin-polarised, 4 steps): 6 s on 4 vCPUs (AMD EPYC).", "Our DFT code, PBEsol+U single point with band energies, 2 runs (10 atoms, 7×7×7 k-mesh, spin-polarised): 10 s (bands at 12 k-points) and 12 s (bands at 33 k-points) on 4 vCPUs (AMD EPYC).", "Our DFT code, PBEsol+U DFPT permittivity and Born charges with their ground state (10 atoms, 4×4×4 k-mesh, spin-polarised): 35 s on 4 vCPUs (AMD EPYC).", "phonopy, phonon spectrum and thermal properties from given force constants (5 atoms): 2 s on 4 vCPUs (AMD EPYC).", "phonopy, phonon density of states from given force constants (5 atoms): 3 s on 4 vCPUs (AMD EPYC).", "phonopy, phonon dispersion from given force constants (5 atoms): 2 s on 4 vCPUs (AMD EPYC).", "Together these used 92 vCPU-minutes."]}}